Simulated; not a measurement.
{"formula": "CsI4", "space_group": "P2_1/c", "property": "band gap", "method": {"name": "HSE06, without phonons or spin–orbit coupling, but for the values that name the coupling", "program": "dft", "known_error": "In our tests on 150 semiconductors to which it gave 1 to 4 eV, HSE06 missed the measured gap by 0.3 eV on average, and was up to about 1 eV too narrow in ionic ones."}, "notes": ["HSE06's band edges were sought on its k-mesh, at points where the ground state's bands lie at or near their edges, and where its own levels pointed to a narrower gap. So a place that symmetry doesn't fix is usually taken from those bands, and is only rough.", "The change that spin–orbit coupling makes to the gap is from HSE06 made self-consistent with it.", "HSE06's band edges weren't searched for again with the coupling, so its gap with that may really be narrower.", "In our tests on 16 gaps under 4 eV, HSE06 with the coupling was 0.2 eV narrower than measured on average, and it can be 1 eV narrower in an ionic crystal.", "Coordinates of k are in the reciprocal axes of the conventional cell."], "caution": "The crystal's structure or ground state is in some doubt; see the notes after the results.", "structure": {"cell": {"a": 10.138, "b": 8.904, "c": 11.125, "beta": 114.7}, "sites": [["Cs", "4e", 0.2244, 0.125, 0.3103], ["I", "4e", 0.0487, 0.6459, 0.9936], ["I", "4e", 0.172, 0.5175, 0.4547], ["I", "4e", 0.3815, 0.7097, 0.3928], ["I", "4e", 0.4409, 0.0963, 0.6833]], "relaxed_in": "r²SCAN+rVV10", "starting_structure": "a calculated one from the Materials Project"}, "values": {"band_gap_eV": 2.47, "gap_type": "indirect", "valence_top_at": "near k = (0, 0.36, 0)", "conduction_bottom_at": "zone-boundary point k = (0.5, 0, 0)", "least_direct_gap_eV": 2.51, "least_direct_gap_at": "near k = (0, 0.33, 0)", "band_gap_with_spin_orbit_eV": 2.29, "least_direct_gap_with_spin_orbit_eV": 2.32}, "ground_state": {"method": "r²SCAN+rVV10", "program": "dft", "energy_above_hull_meV_per_atom": 0, "band_gap_eV": 1.89, "band_gap_with_spin_orbit_eV": 1.73, "magnetic_order": "none"}, "notes_on_the_results": {"notes": ["The remaining notes are on the crystal's structure and ground state.", "The ground state's band edges weren't searched for again with spin–orbit coupling, so its gap with that may be too wide."]}, "run_times": {"this_property": ["HSE06 single point with band energies (20 atoms, 12 k-points, bands at 8 k-points): 80 s on 32 vCPUs (Intel Xeon).", "HSE06 single point with band energies (20 atoms, 6 k-points, bands at 5 k-points): 37 s on 32 vCPUs (AMD EPYC).", "HSE06+SOC single point with band energies (20 atoms, 6 k-points, bands at 5 k-points): 4.9 min on 32 vCPUs (AMD EPYC).", "Together these used 3.7 vCPU-hours."]}}